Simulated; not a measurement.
{"formula": "CaBr2·6H2O", "space_group": "P321", "property": "point defect", "of": {"defect": "F on O's site", "site": ["O", "3e", 0.3015, 0, 0]}, "method": {"name": "r²SCAN+rVV10 supercell at one k-point, searched from several starting structures in PBEsol, corrected for its size, and set against HSE06's band edges", "program": "VASP 6.6.1, with our DFT code for the band edges and the permittivity, and pydefect 0.10.1 for the correction"}, "notes": ["Charges from +1 to −1 were calculated, in a supercell of 126 atoms whose images lie 11.2 Å apart. There, at one mean-value k-point, away from Γ, VASP relaxed 13 defect structures with PBEsol, and then, with r²SCAN+rVV10, the best at each charge that the defect held. A relaxation stops, often at its first step in the second functional, once it is predicted to gain under 4 meV more in the first or 8 meV in the second, and that gain is counted. One that runs out of steps may have up to 50 meV left. The size correction (after Kumagai and Oba) uses a static permittivity of 5.4 to 9.3 by axis. Of two sites it is on the one that is lowest at a charge of +1, by 0.24 eV in PBEsol. Its other charges were started only there, and on another site its levels may differ.", "Only the nearest neighbours are listed, so longer bonds may be left out.", "The remaining notes are on the crystal's structure and ground state.", "The gap in r²SCAN+rVV10 is typically 20 to 30% too narrow, by our tests."], "caution": "Some of these results are doubtful; see the notes after them.", "structure": {"cell": {"a": 8.053, "c": 3.903}, "sites": [["Ca", "1a", 0, 0, 0], ["O", "3e", 0.3015, 0, 0], ["O", "3f", 0.7952, 0, 0.5], ["H", "6g", 0.0968, 0.4229, 0.0984], ["H", "6g", 0.1097, 0.7759, 0.5286], ["Br", "2d", "1/3", "2/3", 0.4447]], "relaxed_in": "r²SCAN+rVV10", "starting_structure": "a measured one from the Crystallography Open Database"}, "values": {"stable_charges": null, "transition_levels": null, "formation_energy_with_fermi_level_at_valence_band_top_eV": null, "formation_energy_with_fermi_level_in_mid_gap_eV": null}, "ground_state": {"method": "r²SCAN+rVV10", "program": "our DFT code", "energy_above_hull_meV_per_atom": 0, "magnetic_order": "none"}, "notes_on_the_results": {"notes": ["The band edges are HSE06's, by our DFT code, 5.4 eV apart. Aligned by the mean electrostatic potential, HSE06's valence-band top lies 0.44 eV below r²SCAN+rVV10's, and its conduction-band bottom 0.38 eV above r²SCAN+rVV10's, whose gap is 4.54 eV with the supercell's settings. Unless it is said below, a deep level stays put while those edges move, so its depth changes by that edge's shift.", "The defect's levels aren't settled, since at a charge of −1 a run didn't finish or didn't settle.", "The study goes on without counting those runs of the defect, so none of the numbers below is settled. As the Fermi level rises through the gap, the defect's charge goes from +1 to −1. (+1/−1) lies 2.16 eV above the valence-band top and 3.21 eV below the conduction-band bottom. It takes more than one electron at once (negative U), and there the charge 0 lies 1.19 eV higher. A missing state could only deepen the donor level.", "At a charge of +1, it has 1 H at 1.00 Å, where O had 2 H at 0.97 Å (of which 1 H is now 1.78 Å away), and one H atom has moved 0.8 Å away from the defect's site. At a charge of −1, it has 2 H at 1.61 to 1.69 Å and 1 Ca at 2.19 Å, where O had 2 H at 0.97 Å (of which 2 H are now 2.26 to 2.87 Å away), and lies 0.9 Å off the site, and one H atom has moved 1.7 Å away from the defect's site.", "Formation energy, not settled: 2.40 eV with the Fermi level in mid-gap (0.77 eV at the valence-band top and −0.29 eV at the conduction-band bottom), under the conditions of growth that favour the defect most, with chemical potentials, counted from the elements at 0 K, of −3.72 eV for F and −1.78 eV for O, in equilibrium with Br₂ gas at 1000 K and 1 bar, H₂ gas at 1000 K and 1 bar, solid H₂O from the Materials Project and solid CaF₂ from the Materials Project. Where the energy is below zero, the defect would form until it had moved the Fermi level.", "At a charge of −1 at least one starting structure didn't settle, or rearranged the whole cell, and is left out.", "The remaining notes are on the crystal's structure and ground state.", "Its volume ends 5% smaller than in the measured structure from which it began. The calculation leaves out thermal and zero-point expansion."], "on_the_method": {"known_error": "Twenty donors' levels were 0.15 eV from measured ones on average, but the seven deeper than 0.1 eV were 0.4 off and the worst 1.4; formation energies were 0.5 eV off for Schottky and Frenkel pairs, nearly all in halides, and a like calculation of neutral oxygen vacancies was 0.8 eV off."}}, "run_times": {"this_property": ["Our DFT code, r²SCAN single point, 2 runs (21 atoms): 8 s (45 k-points) and 10 s (250 k-points) on 4 vCPUs (AMD EPYC).", "Our DFT code, r²SCAN single point with band energies (21 atoms, 45 k-points, bands at 71 k-points): 7 s on 16 vCPUs (AMD EPYC).", "Our DFT code, r²SCAN single point with band energies (21 atoms, 45 k-points, bands at 4 k-points): 9 s on 4 vCPUs (AMD EPYC).", "Our DFT code, HSE06 single point (21 atoms, 36 k-points): 20 s on 16 vCPUs (Intel Xeon).", "Our DFT code, r²SCAN single point with band energies (21 atoms, 128 k-points, bands at 4 k-points): 12 s on 4 vCPUs (AMD EPYC).", "Our DFT code, r²SCAN DFPT Γ-point phonons, permittivity and Born charges with their ground state (21 atoms, 45 k-points, further k-points of its own for the field's response): 29 s on 16 vCPUs (AMD EPYC).", "pydefect, finite-size charge corrections, 12 runs: 2 to 4 s each on 4 vCPUs, summing to 33 s.", "Its runs, timed or not, include those on the perfect crystal, and any on an element, but not those behind its hull of competing phases."]}}